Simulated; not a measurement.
{"formula": "C7H7BrO", "space_group": "P2_1", "property": "Bader charges", "method": {"name": "r²SCAN+rVV10, with Bader's analysis of the density", "program": "our DFT code", "known_error": "In our tests on over 100 crystals, our DFT code's and VASP's mean charges of an element differed by 0.01 e in the median, and by about 0.3 e at most, in perchlorates, where our DFT code's match a calculation with all the electrons."}, "notes": ["Sites are numbered by element in the order of the structure's list, and are given only where an element's atoms differ by 0.05 e or more.", "A Bader charge is not an oxidation state: in a salt it's usually smaller, and in an alloy it also counts how the atoms share the space.", "Our own script averages the atoms' charges, and gives any maximum of the density on a bond between two like atoms of a non-metal or metalloid to those atoms.", "The remaining notes are on the crystal's structure and ground state.", "In a crystal of molecules, the gap in r²SCAN+rVV10 was typically 35 to 45% narrower than by G₀W₀ in our tests."], "structure": {"cell": {"a": 5.969, "b": 4.731, "c": 12.087, "beta": 101}, "sites": [["C", "2a", 0.0145, 0, 0.1565], ["C", "2a", 0.0384, 0.7115, 0.6346], ["C", "2a", 0.1453, 0.2913, 0.3177], ["C", "2a", 0.1702, 0.4122, 0.7966], ["C", "2a", 0.1733, 0.1907, 0.2133], ["C", "2a", 0.1957, 0.5221, 0.6928], ["C", "2a", 0.3388, 0.1975, 0.854], ["H", "2a", 0.0349, 0.9202, 0.0748], ["H", "2a", 0.0602, 0.796, 0.554], ["H", "2a", 0.268, -0.0152, 0.8377], ["H", "2a", 0.3164, 0.257, 0.1764], ["H", "2a", 0.3413, 0.4607, 0.6566], ["H", "2a", 0.4943, 0.2091, 0.8184], ["H", "2a", 0.4655, 0.4137, 0.9895], ["O", "2a", 0.3917, 0.2276, 0.9736], ["Br", "2a", 0.3614, 0.5459, 0.4]], "relaxed_in": "r²SCAN+rVV10", "starting_structure": "a measured one from the Crystallography Open Database"}, "values": {"mean_charges_e": {"C": 0.04, "H": 0.14, "O": -1.19, "Br": -0.1}, "charges_of_unlike_sites_e": {"C1": -0.04, "C2": 0.0, "C3": -0.13, "C4": -0.02, "C5": 0.0, "C6": -0.04, "C7": 0.5, "H1": 0.07, "H2": 0.08, "H3": 0.05, "H4": 0.08, "H5": 0.06, "H6": 0.03, "H7": 0.63}, "mean_basin_volumes_Å3": {"C": 10.6, "H": 5.9, "O": 16.6, "Br": 33.8}}, "ground_state": {"method": "r²SCAN+rVV10", "program": "our DFT code", "energy_above_hull_meV_per_atom": 193, "magnetic_order": "none"}, "notes_on_the_results": {"notes": ["The remaining notes are on the crystal's structure and ground state.", "Its volume ends 6% smaller than in the measured structure from which it began. The calculation leaves out thermal and zero-point expansion."]}, "run_times": {"this_property": ["Our DFT code, r²SCAN+rVV10 single point with Bader charges (32 atoms, 120 k-points): 18 s on 16 vCPUs (AMD EPYC)."]}}